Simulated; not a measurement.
{"formula": "GdRh3C", "space_group": "Pm-3m", "property": "phonon-limited electrical resistivity", "method": {"name": "Harmonic phonons and their coupling to each spin's electrons by linear response in PBEsol, without spin–orbit coupling, and then the Boltzmann equation with the spins held in the ground state's order, whose result our own script scales to the converged plasma energies", "program": "dft", "known_error": "It leaves out magnons and disorder of the spins, and in our tests it gave 0.24 to 0.79 times the measured resistivities of seven magnets that are ordered at 300 K, and Fe's current a polarisation of 21%, against 77% measured in a film (arXiv:2412.20531), but no crystal in those tests has f electrons among its bands."}, "notes": ["The mesh of phonons stands for a supercell 12 Å wide.", "Magnons and disorder of the spins are left out. They add to the resistivity and mix the two spins' currents, the more so the nearer the ordering temperature is, which isn't calculated here. PBEsol treats the f electrons of Gd as ordinary band electrons, which is wrong where they are nearly localised.", "A magnet's phonons are interpolated plainly, with no correction from the mesh for the Fermi surface, which can put λ a fifth or more off.", "These numbers are for spins that are held in order, which can itself make directions differ. If the real crystal orders only below 300 K, or not at all, then at 300 K its current isn't polarised, and any disordered moments may scatter more than the phonons do.", "It's in PBEsol since we don't run r²SCAN's linear response on magnets.", "The remaining notes are on the crystal's structure and ground state.", "r²SCAN can choose the wrong magnetic order in a metal."], "caution": "Some of these results are doubtful; see the notes after them.", "structure": {"cell": {"a": 4.166}, "sites": [["Gd", "1a", 0, 0, 0], ["Rh", "3c", 0, 0.5, 0.5], ["C", "1b", 0.5, 0.5, 0.5]], "relaxed_in": "r²SCAN", "starting_structure": "a calculated one from the Materials Project"}, "values": {"resistivity_300K_microohm_cm": 22, "current_weighted_mean_free_path_300K_nm": 43, "size_of_the_currents_spin_polarisation_percent": 0, "carriers_by_spin": {"each": {"plasma_energy_eV": 1.6, "states_at_fermi_level_per_eV_per_atom": 0.058, "electron_phonon_coupling_lambda": 0.15, "transport_electron_phonon_coupling": 0.12}}}, "measured": ["Measured: resistivity 180 μΩ cm (polycrystal, 295 K)."], "ground_state": {"method": "r²SCAN", "program": "dft", "energy_above_hull_meV_per_atom": 7, "magnetic_order": "antiferromagnetic", "kind_of_order_is_decided_in_this_method": false}, "notes_on_the_results": {"notes": ["The ground state is a semimetal, whose bands overlap by under 0.5 eV, so the values depend strongly on where the functional puts the bands' edges. Two such crystals that we compared with measurements got only about a third of their measured resistivities.", "The values aren't for the structure given, but for the one to which it relaxes again in PBEsol, where its volume is 2.3% smaller. The moments within its atoms' spheres are 1% below the ground state's.", "The two spins conduct alike along every direction, so the current isn't polarised.", "Any mean free path isn't scaled to the converged plasma energies, and its convergence wasn't checked. With an eighth of the points on the mesh for the Fermi surface, the resistivity differs by 4%. For any spin that carries much of the current, the full mesh's density of states is within 3% of the converged one. The phonons' own mesh wasn't refined.", "It has few states at the Fermi level, so the values depend strongly on where PBEsol puts the bands' edges.", "The remaining notes are on the crystal's structure and ground state.", "The magnetic order is undecided, since the lowest states are too close to rank with confidence."]}, "run_times": {"this_property": ["PBEsol single point, 2 runs (10 atoms, spin-polarised): 7 s (4×4×4 k-mesh) and 18 s (9×9×9 k-mesh) on 4 vCPUs (Intel Xeon).", "PBEsol relaxation (10 atoms, 7×7×7 k-mesh, spin-polarised, 5 steps): 19 s on 4 vCPUs (Intel Xeon).", "PBEsol DFPT electron–phonon coupling with its ground state and Boltzmann resistivity (10 atoms, 6×6×6 k-mesh, 2×2×2 q-mesh, 18×18×18 fine k- and q-mesh, spin-polarised): 18 min on 60 vCPUs (Intel Xeon).", "Together these used 18 vCPU-hours."]}}